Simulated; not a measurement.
{"formula": "Ta2CS2", "space_group": "P-3m1", "property": "Seebeck coefficient against doping and temperature", "of": {"carriers": "electrons"}, "method": {"name": "Boltzmann equation at a constant relaxation time, on r²SCAN's bands with spin–orbit coupling and without rVV10", "program": "The DFT code and BoltzTraP2 26.3.1", "known_error": "In our tests on six undoped semimetals at 300 K, it had the wrong sign in four, and missed the measured coefficients by 9 to 177 μV/K. In later tests with the DFT code on ScAs and WSi₂, whose bands overlap by over 1 eV, it had the right signs, and missed their small coefficients by up to 7 μV/K. Our only test on a doped crystal whose bands overlap by over 0.1 eV in r²SCAN was Cu₃SbSe₄, which is really a semiconductor, and there it missed measured coefficients by up to 340 μV/K."}, "notes": ["Each mass is that of one parabolic band with as many electrons and the same conductivity or Seebeck coefficient. Those are of the electrons alone, and count the undoped crystal's own among them.", "While one sign of carrier conducts, the coefficient depends on how the relaxation time changes with energy, and not on its length. The second set of values has scattering in proportion to the density of states, which in doped crystals missed measurements by more, nearly always falling short, and sometimes had the wrong sign. Among undoped semimetals it had the measured sign in CoSi, NbP, NbAs, TaAs and ScAs, but on r²SCAN's bands not in Fe₂VAl.", "Doping only moves the Fermi level in the static crystal's bands, which is crude at 10²¹ per cm³. Phonon drag and polarons are left out, and whether the crystal can be so doped or so heated isn't calculated."], "caution": "Some of these results are doubtful; see the notes after them.", "values": {"seebeck_coefficient_microvolt_per_K": null}, "structure": {"cell": {"a": 3.275, "c": 8.623}, "sites": [["Ta", "2d", "1/3", "2/3", 0.1369], ["C", "1a", 0, 0, 0], ["S", "2d", "1/3", "2/3", 0.6769]], "relaxed_in": "r²SCAN+rVV10", "starting_structure": "a calculated one from the Materials Project"}, "ground_state": {"method": "r²SCAN+rVV10", "program": "dft", "energy_above_hull_meV_per_atom": 14, "magnetic_order": "none"}, "notes_on_the_results": {"notes": ["The interpolation misses further points by about 12 meV and puts a band edge 50 meV beyond every calculated level, which is more than our check allows. So the figures are only a guide, and aren't counted as this crystal's values.", "The undoped crystal's own electrons and holes change the coefficient by 10 μV/K or more up to 10²¹ per cm³ at 300 K, up to 10²¹ at 600 K and up to 10²¹ at 900 K, and the second set's often at heavier doping and lower temperature too. Those values hang on the overlap, and on giving electrons and holes the same relaxation time. r²SCAN can close a real gap.", "The bands have an overlap of 1.28 eV, against an overlap of 1.44 eV without spin–orbit coupling. A narrow gap or an overlap can change much with the method, and these results with it.", "Within 0.3 eV of their bottom, the conduction bands have minima at A (one valley) and at a point near k = (0.13, 0.13, 0.5) (6 valleys, 0.09 eV higher). Here k is in the reciprocal axes of the conventional cell. Valleys with a barrier of under 15 meV between them count as one.", "BoltzTraP2 interpolated the bands from 574 k-points that symmetry leaves distinct, and misses further points in and around the overlap by about 12 meV.", "If the real crystal has a gap, even HSE06 may leave it too narrow or closed, since the structure was relaxed without one, which can move the bonds that set it.", "The undoped values hang on the overlap, and the coefficient above all on the assumption that electrons and holes have the same relaxation time. At 300 K the two sets disagree even in its sign, so the bands alone don't settle it.", "The values without an axis are for grains of all orientations side by side. It can conduct under 5% as well along c as it does at best, so the coefficient there is of little use, and a few carriers of the other sign can set it.", "The highest power factor is sought among the dopings of 10¹⁷ to 10²¹ per cm³ that give the coefficient the carriers' own sign, and leave the Fermi level within 0.5 eV of the overlap. At 300, 600 and 900 K it is still rising at one of those limits. At 300, 600 and 900 K its coefficient is under 100 μV/K in size, so the carriers' own conduction of heat would leave a poor thermoelectric.", "The remaining notes are on the crystal's structure and ground state.", "The crystal lies 14 meV per atom above another structure of this formula, one from our own calculations in space group P3m1."]}, "run_times": {"this_property": ["r²SCAN single point, 2 runs (5 atoms): 5 s (144 k-points) and 10 s (1,125 k-points) on 4 vCPUs (AMD EPYC).", "r²SCAN single point with band energies (5 atoms, 576 k-points, bands at 323 k-points): 12 s on 4 vCPUs (AMD EPYC).", "r²SCAN+SOC single point with band energies, 3 runs (5 atoms, 845 k-points): from 12 s (bands at 68 k-points) to 18 s (bands at 288 k-points) on 16 vCPUs (AMD EPYC), summing to 42 s.", "BoltzTraP2, band interpolation and Boltzmann transport (5 atoms, 8 bands, 574 irreducible k-points): 12 s on 4 vCPUs (Intel Xeon).", "BoltzTraP2, band interpolation and search for valleys (5 atoms, 8 bands, 574 irreducible k-points): 8 s on 4 vCPUs (Intel Xeon).", "Together these used 14 vCPU-minutes."]}}